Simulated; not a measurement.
{"formula": "NbCoSn", "space_group": "F-43m", "property": "lattice thermal conductivity", "of": {"temperature_K": 300}, "method": {"name": "the phonons' Boltzmann equation with three-phonon, four-phonon and isotope scattering, and wave-like tunnelling between branches, on forces from r²SCAN", "program": "The DFT code, phono3py 4.13 and FourPhonon 1.3, with our own scripts for the force constants", "known_error": "In our test of r²SCAN near 300 K on 44 crystals that are bonded in three dimensions, it lay typically 13% above single crystals' measured values and 50% above polycrystals', and one in ten was off by a factor of 2."}, "notes": ["The conductivity is a mean over directions, for the perfect lattice as it is at 0 K, whether or not that survives to this temperature.", "The force constants were fitted to the forces in 78 randomly displaced supercells, with Born charges found by perturbation theory with r²SCAN.", "The strongest bonds set the cubic forces' share, which says little of a loosely held atom.", "The carriers' medians are weighted by the heat that each mode carries, and that of the free path needn't be the product of the other two. These medians follow whichever modes still carry the heat, so more scattering can raise them.", "Branches are counted from the lowest at each wavevector.", "The phonons' mesh has 4,913 wavevectors, and a listed mode's share of the heat is that of all its equivalent wavevectors together. The modes nearest Γ also stand for the longer waves that the mesh misses, so their shares, and those of the lowest frequencies, depend on the mesh.", "Tunnelling between branches is in the conductivity, and is left out of the shares of the heat and of the medians.", "The grains' walls are taken to scatter every phonon.", "The crystal is taken as perfectly ordered, and any mixing of its elements on one kind of site, as in a solid solution, would usually lower the conductivity, and greatly if their masses differ widely.", "Wavevectors q are in the reciprocal axes of the conventional cell.", "The values leave out spin–orbit coupling.", "The remaining notes are on the crystal's structure and ground state.", "In an intermetallic compound, boride, carbide or silicide of a transition metal, the gap in r²SCAN can be too wide as well as too narrow."], "caution": "The crystal's structure or ground state is in some doubt; see the notes after the results.", "structure": {"cell": {"a": 5.93}, "sites": [["Nb", "4a", 0, 0, 0], ["Co", "4c", 0.25, 0.25, 0.25], ["Sn", "4b", 0.5, 0.5, 0.5]], "relaxed_in": "r²SCAN", "starting_structure": "a calculated one from the Materials Project"}, "values": {"conductivity_W_per_m_K": 23, "isotopically_pure_conductivity_W_per_m_K": 23, "conductivity_in_100_nm_grains_W_per_m_K": 14, "frequency_below_which_heat_is_carried_in_100_nm_grains_cm-1": {"50%": 115, "90%": 204}, "percent_of_heat_by_the_lowest_three_branches_in_100_nm_grains": 77, "lattice_thermal_diffusivity_mm2_per_s": 10, "isochoric_heat_capacity_MJ_per_m3_K": 2.2, "heat_carriers": {"median_free_path_nm": 57, "median_speed_km_per_s": 3.0, "median_lifetime_ps": 14, "percent_of_heat_capacity_that_carries_half_the_heat": 3.4}, "frequency_below_which_heat_is_carried_cm-1": {"50%": 95, "90%": 194}, "percent_of_heat_by_frequency_cm-1": {"0 to 25": 5, "25 to 50": 14, "50 to 75": 17, "75 to 100": 17, "100 to 125": 17, "125 to 150": 10, "150 to 175": 4, "175 to 200": 8, "200 to 225": 5, "over 225": 3}, "percent_of_heat_by_branch": {"1": 22, "2": 28, "3": 33, "4": 9, "5": 3, "6": 2, "7 to 9": 2}, "modes_that_carry_the_most_heat": [{"branch": 3, "at": "q = (1/17, 1/17, 1/17)", "equivalent_wavevectors": 8, "frequency_cm-1": 32, "speed_km_per_s": 5.5, "lifetime_ps": 130, "percent_of_heat": 4.2}, {"branch": 3, "at": "q = (3/17, 1/17, 1/17)", "equivalent_wavevectors": 24, "frequency_cm-1": 63, "speed_km_per_s": 5.7, "lifetime_ps": 37, "percent_of_heat": 2.6}, {"branch": 3, "at": "q = (2/17, 0, 0)", "equivalent_wavevectors": 6, "frequency_cm-1": 40, "speed_km_per_s": 6.0, "lifetime_ps": 66, "percent_of_heat": 1.7}, {"branch": 3, "at": "q = (2/17, 2/17, 0)", "equivalent_wavevectors": 12, "frequency_cm-1": 52, "speed_km_per_s": 5.5, "lifetime_ps": 46, "percent_of_heat": 1.7}, {"branch": 2, "at": "q = (1/17, 1/17, 1/17)", "equivalent_wavevectors": 8, "frequency_cm-1": 19, "speed_km_per_s": 3.4, "lifetime_ps": 120, "percent_of_heat": 1.4}, {"branch": 1, "at": "q = (1/17, 1/17, 1/17)", "equivalent_wavevectors": 8, "frequency_cm-1": 19, "speed_km_per_s": 3.4, "lifetime_ps": 120, "percent_of_heat": 1.4}, {"branch": 3, "at": "q = (3/17, 3/17, 1/17)", "equivalent_wavevectors": 24, "frequency_cm-1": 79, "speed_km_per_s": 5.2, "lifetime_ps": 26, "percent_of_heat": 1.4}, {"branch": 3, "at": "q = (5/17, 3/17, 1/17)", "equivalent_wavevectors": 48, "frequency_cm-1": 107, "speed_km_per_s": 5.0, "lifetime_ps": 14, "percent_of_heat": 1.3}], "heat_capacity_weighted_anharmonic_linewidth_percent_of_frequency": 0.57, "cubic_forces_at_classical_thermal_displacements_percent_of_harmonic": 12, "four_phonon_percent_of_heat_carrying_phonons_scattering": 3, "tunnelling_percent_of_conductivity": 1}, "measured": ["The measured thermal conductivity of the lattice is about 10.8 W/(m K), at room temperature, by subtracting the carriers' share, on an annealed ingot (Yan et al., Science and Technology of Advanced Materials, 2020).", "Defects scatter too, so a real sample's value tends to lie below a perfect crystal's.", "Measured: thermal conductivity 10.8 W/(m K) (polycrystal, 95% dense, 295 K, less the electrons' part, laser flash).", "Measured: thermal conductivity 9.8 W/(m K) (polycrystal, 323 K, less the electrons' part, laser flash)."], "ground_state": {"method": "r²SCAN", "program": "dft", "energy_above_hull_meV_per_atom": 0, "magnetic_order": "none"}, "notes_on_the_results": {"notes": ["The conductivity would be 3% higher without four-phonon scattering, and 3% lower in the relaxation-time approximation.", "Our own correction for the longest sound waves, which phono3py's mesh samples poorly, gives 6% of the conductivity.", "By the fitted force constants, the lowest optical mode at Γ is 210 cm⁻¹, with 54% of its kinetic energy on Nb and 46% on Sn; and the lowest mode of the waves that double the cell, at X, is 100 cm⁻¹, moving the atoms mostly across the wavevector, with 60% of its kinetic energy on Sn, 28% on Nb and 12% on Co. A mode can be low because its atoms are heavy, so these shares needn't show which atom is held most loosely.", "A separate calculation of its harmonic spectrum, by frozen waves, found no imaginary mode at its own wavevectors.", "The remaining notes are on the crystal's structure and ground state.", "Learned potentials relaxed some other structures of this formula and put them higher, and DFT didn't calculate them, so one may still be lower."]}, "run_times": {"this_property": ["Drawing of randomly displaced supercells: 2 s on 4 vCPUs (Intel Xeon).", "r²SCAN single point, 82 runs: from 14 s (18 atoms, 3×3×3 k-mesh) to 68 s (30 atoms, 12 k-points) on 4 vCPUs, summing to 47 min.", "r²SCAN DFPT permittivity and Born charges with their ground state (3 atoms, 7×7×7 k-mesh, further k-points of its own for the field's response): 30 s on 4 vCPUs (Intel Xeon Platinum 8259CL).", "phono3py and FourPhonon, phonon Boltzmann transport with three-phonon scattering and randomly sampled four-phonon processes, after a fit of force constants to given forces (3 atoms, 4,913 three-phonon q-points): 84 s on 16 vCPUs (AMD EPYC).", "Together these used 3.5 vCPU-hours."]}}